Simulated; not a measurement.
{"series": "Selective deposition: a molecule's loss from a layer of Si(nPr)(OMe)₃ [trimethoxy(propyl)silane] on each surface, by heat", "what_changes": "the surface", "about": "These values are gathered from the members' own records, and the series may have further members that aren't given here. A pair of members is compared in the methods that have both. The methods disagree on it if two put it in opposite orders, each by more than any stated margin, and it's otherwise too close to tell if one is within that margin. Signs are counted likewise. A percentage is null where the mean size is within the margin. Agreement between methods doesn't show that they're right.", "quantities": [{"quantity": "the energy of the fastest reaction's top, from the reactants, in eV", "methods_and_checks": ["Each member is the first loss from one small, full layer, of a molecule from its better-held half (or of the nearest pairs, for a disulfide). A molecule's going back as it came is left out of the losses by heat. Which sorts were searched depends on what lies near those molecules, such as a proton of the face's, so a difference between members may be their packings' doing. A lower path, or another reaction altogether, may exist. Plane-wave PAW DFT on slabs in the DFT code. Learned potentials proposed the structures, r²SCAN+rVV10 converged them, and any other method is a single point on those. Energies have no zero-point terms. The fastest of the searched reactions is taken for each member, by transition-state theory at 250 °C and 10 Pa, so its sort can change along the series. No rate can exceed the gas's collisions with a site. A star marks what is bound to the surface, and an amorphous face is one small patch, whose sites may not be typical. A product can fall back until its by-product leaves, or until a further step uses it up, which is assumed to take a second. An H atom that splits off an arriving molecule on a metal is assumed not to return. This method's transition states missed our check against measurements: r²SCAN+rVV10 put 18 of 19, mostly of small molecules on silicon and metals, lower against the gas than experiments do, and was off by 0.38 eV on average (76% of their mean size, or 3.7 decades in a rate at 250 °C), and rev-vdW-DF2 by 0.30 eV (59%). A second check judged r²SCAN+rVV10's mean errors by pass marks that we fixed beforehand. Its measurements are mostly of small molecules, and its desorptions mostly of weakly bound ones, near 200 K. The 55 free-energy barriers to desorption from metals were 22% off, mostly too high, which passes, but is no better than guessing one value for all (rev-vdW-DF2 was 30% off, mostly too low, and misses). Without Au and Ag r²SCAN+rVV10's error is 32%, which would miss. The 31 on bare oxides and graphite were 18% off, which passes (rev-vdW-DF2 was 29% off, and misses). The 20 prefactors of desorption were 1.5 decades off, mostly too high, which only just passes, but is no better than guessing one value for all. The 16 free-energy barriers to a first reaction on metals were 26% off, mostly too low, which misses (rev-vdW-DF2 was 26% off, mostly too low, and misses). The 14 free-energy barriers to a layer's decomposition on metals were 51% off, mostly too high, which misses, and is no better than guessing one value for all (rev-vdW-DF2 was 50% off, and misses). The worst was four times too high, in a perfect layer that left its fragments no free site, and 3 more layers gave no value. The 10 chances that a precursor reacts at a collision were 4.2 decades off, too high in 8, which misses, and is no better than guessing one value for all (rev-vdW-DF2 was 4.0 decades off, too high in 8, and misses). About half of those references are our estimates from the dose that saturates a face, whereas the calculation is for its best site. The 12 chances that H₂ or CH₄ reacts at a collision with a metal were 1.6 decades off, too high in 12, which passes (rev-vdW-DF2 was 1.0 decades off, too high in 10, and passes). The 43 full layers' densities were 27% off, which misses. On metals the outcome was right for 42 of 43 molecules that react on heating, and 18 of 27 that leave whole, which misses. Another 5 of its slowest cases hadn't ended. No rate was checked for a precursor of Mo, Ru or Hf, on a native oxide, or for any precursor on a layer. These are calculated steps on ideal slabs, and no forecast of whether or where a film grows, even where the methods agree. A rule that we built on such steps called 22 of 50 published cases of selective deposition rightly (44%), where always saying “no selectivity” gets 25."], "members": [{"member": "TiN(111), with a full layer of O in the places of the next N, and H on one O in three", "note": "C₅H₁₃O₂Si* + H* → C₃H₈ + C₂H₆O₂Si*. A stretch of its way has no located saddle, and a higher one may lie there. Its cell is the wider one. Our oxidised TiN ends in a closed, ordered layer, in which each O is bonded to three Ti, with no terminal OH or open Ti. In r²SCAN+rVV10 at 250 °C, eight inhibitors reacted 3 to 26 decades more slowly on it than on our amorphous TiO₂, so a real, disordered oxide on TiN may be far more reactive.", "r²SCAN+rVV10": 1.9, "rev-vdW-DF2": 1.85, "optB88-vdW": 1.89}, {"member": "amorphous HfO₂ with 6.7 OH per nm²", "note": "C₅H₁₃O₃Si* + H* → C₅H₁₄O₃Si. A stretch of its way has no located saddle, and a higher one may lie there. In r²SCAN+rVV10 its products lie 1.08 eV above that top, which can matter more to its rate. The layer is crowded, in that its weakest molecule gains 0.5 eV less than a lone one in r²SCAN+rVV10. Any one molecule's loss can relieve that, so a fast loss may only thin the layer.", "r²SCAN+rVV10": 1.17, "rev-vdW-DF2": 1.03, "optB88-vdW": 1.1, "HSE06-D3(BJ)": 1.13, "ωB97M-V": 1.3}, {"member": "amorphous SiO₂ with 4.1 OH per nm²", "note": "C₅H₁₃O₂Si* + H* → C₃H₈ + C₂H₆O₂Si*. A stretch of its way has no located saddle, and a higher one may lie there. The step C₅H₁₃O₂Si* + H* → C₃H₈ + C₂H₆O₂Si* uses up a cell's 2 remaining acidic H, so by itself it can take at most 2 of its 4 molecules, and only thins the layer. The step C₅H₁₃O₃Si* + H* → C₅H₁₄O₃Si uses up a cell's 2 remaining acidic H, so by itself it can take at most 2 of its 4 molecules, and only thins the layer. The layer is crowded, in that its weakest molecule gains 0.3 eV less than a lone one in r²SCAN+rVV10. Any one molecule's loss can relieve that, so a fast loss may only thin the layer.", "r²SCAN+rVV10": 2.6, "rev-vdW-DF2": 2.54, "optB88-vdW": 2.65, "HSE06-D3(BJ)": 2.67, "ωB97M-V": 2.79}, {"member": "amorphous Ta₂O₅ with 4.7 OH per nm²", "note": "C₅H₁₃O₃Si* + H* → C₅H₁₄O₃Si. A stretch of its way has no located saddle, and a higher one may lie there. In r²SCAN+rVV10 its products lie 0.97 eV above that top, which can matter more to its rate. The layer is crowded, in that its weakest molecule gains 0.3 eV less than a lone one in r²SCAN+rVV10. Any one molecule's loss can relieve that, so a fast loss may only thin the layer.", "r²SCAN+rVV10": 1.41, "rev-vdW-DF2": 1.4, "optB88-vdW": 1.41, "HSE06-D3(BJ)": 1.58, "ωB97M-V": 1.44}, {"member": "amorphous TiO₂ with 4.1 OH per nm²", "note": "C₅H₁₃O₂Si* + H* → C₃H₈ + C₂H₆O₂Si*. A stretch of its way has no located saddle, and a higher one may lie there. Another reaction is quicker, but mostly turns back (C₅H₁₃O₃Si* + H* → C₅H₁₄O₃Si). The layer is crowded, in that its weakest molecule gains 0.6 eV less than a lone one in r²SCAN+rVV10. Any one molecule's loss can relieve that, so a fast loss may only thin the layer.", "r²SCAN+rVV10": 1.93, "rev-vdW-DF2": 1.88, "optB88-vdW": 2.09, "HSE06-D3(BJ)": 2.08, "ωB97M-V": 2.23}, {"member": "amorphous WO₃ with 4.1 OH per nm² (a model of tungsten's native oxide)", "note": "C₅H₁₃O₃Si* + H* → C₅H₁₄O₃Si. In r²SCAN+rVV10 its products lie 0.54 eV above that top, which can matter more to its rate. D3's coefficients for W switch near these structures, by a step of about 0.13 eV for each such atom, so HSE06-D3(BJ)'s values are less sure. The layer is crowded, in that its weakest molecule gains 0.3 eV less than a lone one in r²SCAN+rVV10. Any one molecule's loss can relieve that, so a fast loss may only thin the layer.", "r²SCAN+rVV10": 2.0, "rev-vdW-DF2": 1.82, "optB88-vdW": 1.87, "HSE06-D3(BJ)": 1.9, "ωB97M-V": 2.14}, {"member": "bare C54-TiSi₂(001)", "note": "C₅H₁₃O₂Si* → C₃H₇* + C₂H₆O₂Si*. Bonds other than its own changed too, and the energies include that. In C₅H₁₃O₂Si* → C₃H₇* + C₂H₆O₂Si* nothing was followed to the gas. Its products lie where the path ended, which may be far above their lowest places. So the molecule may decompose nearly as fast as it crosses that top. Its molecules also rest on the face by a fully bonded N, O or S. Scissions at that atom weren't searched, so the layer may go far sooner than this.", "r²SCAN+rVV10": 1.88, "rev-vdW-DF2": 1.76, "optB88-vdW": 1.88}, {"member": "bare Mo(110)", "note": "C₅H₁₃O₂Si* → C₃H₇* + C₂H₆O₂Si*. A stretch of its way has no located saddle, and a higher one may lie there. Its cell is the wider one. In C₅H₁₃O₂Si* → C₃H₇* + C₂H₆O₂Si* nothing was followed to the gas. Its products lie where the path ended, which may be far above their lowest places. So the molecule may decompose nearly as fast as it crosses that top. Its molecules also rest on the face by a fully bonded N, O or S. Scissions at that atom weren't searched, so the layer may go far sooner than this.", "r²SCAN+rVV10": 0.88, "rev-vdW-DF2": 0.86, "optB88-vdW": 0.97}, {"member": "bare Pt(111)", "note": "C₆H₁₅O₃Si* → C₆H₁₄O₃Si + H*. In r²SCAN+rVV10 its products lie 1.23 eV above that top, which can matter more to its rate. Its cell is the wider one. The layer is crowded, in that its weakest molecule gains 0.3 eV less than a lone one in r²SCAN+rVV10. Any one molecule's loss can relieve that, so a fast loss may only thin the layer.", "r²SCAN+rVV10": 0.82, "rev-vdW-DF2": 0.78, "optB88-vdW": 0.79}, {"member": "bare Ru(0001)", "note": "C₆H₁₅O₃Si* → C₆H₁₄O₃Si + H*. In r²SCAN+rVV10 its products lie 1.39 eV above that top, which can matter more to its rate. Its cell is the wider one. The layer is crowded, in that its weakest molecule gains 0.7 eV less than a lone one in r²SCAN+rVV10. Any one molecule's loss can relieve that, so a fast loss may only thin the layer. Its molecules also rest on the face by a fully bonded N, O or S. Scissions at that atom weren't searched, so the layer may go far sooner than this.", "r²SCAN+rVV10": 0.68, "rev-vdW-DF2": 0.66, "optB88-vdW": 0.75}, {"member": "bare TiN(100)", "note": "C₅H₁₃O₂Si* → C₃H₇* + C₂H₆O₂Si*. Its top has no imaginary vibration among the atoms that were moved, so it's very flat, or needs more of the face to move. Its saddle is very loose, or another motion's. Its cell is the wider one. In C₅H₁₃O₂Si* → C₃H₇* + C₂H₆O₂Si* nothing was followed to the gas. Its products lie where the path ended, which may be far above their lowest places. So the molecule may decompose nearly as fast as it crosses that top. Its molecules also rest on the face by a fully bonded N, O or S. Scissions at that atom weren't searched, so the layer may go far sooner than this.", "r²SCAN+rVV10": 1.63, "rev-vdW-DF2": 1.56, "optB88-vdW": 1.57}, {"member": "bare W(110)", "note": "C₅H₁₃O₂Si* → C₃H₇* + C₂H₆O₂Si*. A stretch of its way has no located saddle, and a higher one may lie there. Its top has no imaginary vibration among the atoms that were moved, so it's very flat, or needs more of the face to move. Its cell is the wider one. In C₅H₁₃O₂Si* → C₃H₇* + C₂H₆O₂Si* nothing was followed to the gas. Its products lie where the path ended, which may be far above their lowest places. So the molecule may decompose nearly as fast as it crosses that top. Its molecules also rest on the face by a fully bonded N, O or S. Scissions at that atom weren't searched, so the layer may go far sooner than this.", "r²SCAN+rVV10": 1.56, "rev-vdW-DF2": 1.5, "optB88-vdW": 1.53}]}, {"quantity": "the fastest reaction's effective free-energy barrier G at 250 °C, in eV, such that its rate for a site is (kT/h) exp(−G/kT)", "methods_and_checks": ["Each member is the first loss from one small, full layer, of a molecule from its better-held half (or of the nearest pairs, for a disulfide). A molecule's going back as it came is left out of the losses by heat. Which sorts were searched depends on what lies near those molecules, such as a proton of the face's, so a difference between members may be their packings' doing. A lower path, or another reaction altogether, may exist. Plane-wave PAW DFT on slabs in the DFT code. Learned potentials proposed the structures, r²SCAN+rVV10 converged them, and any other method is a single point on those. Energies have no zero-point terms. The fastest of the searched reactions is taken for each member, by transition-state theory at 250 °C and 10 Pa, so its sort can change along the series. No rate can exceed the gas's collisions with a site. A star marks what is bound to the surface, and an amorphous face is one small patch, whose sites may not be typical. A product can fall back until its by-product leaves, or until a further step uses it up, which is assumed to take a second. An H atom that splits off an arriving molecule on a metal is assumed not to return. This method's transition states missed our check against measurements: r²SCAN+rVV10 put 18 of 19, mostly of small molecules on silicon and metals, lower against the gas than experiments do, and was off by 0.38 eV on average (76% of their mean size, or 3.7 decades in a rate at 250 °C), and rev-vdW-DF2 by 0.30 eV (59%). A second check judged r²SCAN+rVV10's mean errors by pass marks that we fixed beforehand. Its measurements are mostly of small molecules, and its desorptions mostly of weakly bound ones, near 200 K. The 55 free-energy barriers to desorption from metals were 22% off, mostly too high, which passes, but is no better than guessing one value for all (rev-vdW-DF2 was 30% off, mostly too low, and misses). Without Au and Ag r²SCAN+rVV10's error is 32%, which would miss. The 31 on bare oxides and graphite were 18% off, which passes (rev-vdW-DF2 was 29% off, and misses). The 20 prefactors of desorption were 1.5 decades off, mostly too high, which only just passes, but is no better than guessing one value for all. The 16 free-energy barriers to a first reaction on metals were 26% off, mostly too low, which misses (rev-vdW-DF2 was 26% off, mostly too low, and misses). The 14 free-energy barriers to a layer's decomposition on metals were 51% off, mostly too high, which misses, and is no better than guessing one value for all (rev-vdW-DF2 was 50% off, and misses). The worst was four times too high, in a perfect layer that left its fragments no free site, and 3 more layers gave no value. The 10 chances that a precursor reacts at a collision were 4.2 decades off, too high in 8, which misses, and is no better than guessing one value for all (rev-vdW-DF2 was 4.0 decades off, too high in 8, and misses). About half of those references are our estimates from the dose that saturates a face, whereas the calculation is for its best site. The 12 chances that H₂ or CH₄ reacts at a collision with a metal were 1.6 decades off, too high in 12, which passes (rev-vdW-DF2 was 1.0 decades off, too high in 10, and passes). The 43 full layers' densities were 27% off, which misses. On metals the outcome was right for 42 of 43 molecules that react on heating, and 18 of 27 that leave whole, which misses. Another 5 of its slowest cases hadn't ended. No rate was checked for a precursor of Mo, Ru or Hf, on a native oxide, or for any precursor on a layer. These are calculated steps on ideal slabs, and no forecast of whether or where a film grows, even where the methods agree. A rule that we built on such steps called 22 of 50 published cases of selective deposition rightly (44%), where always saying “no selectivity” gets 25."], "members": [{"member": "TiN(111), with a full layer of O in the places of the next N, and H on one O in three", "note": "C₅H₁₃O₂Si* + H* → C₃H₈ + C₂H₆O₂Si*. A stretch of its way has no located saddle, and a higher one may lie there. In r²SCAN+rVV10 that rate is 10^-4.1 s⁻¹. Its cell is the wider one. Our oxidised TiN ends in a closed, ordered layer, in which each O is bonded to three Ti, with no terminal OH or open Ti. In r²SCAN+rVV10 at 250 °C, eight inhibitors reacted 3 to 26 decades more slowly on it than on our amorphous TiO₂, so a real, disordered oxide on TiN may be far more reactive.", "r²SCAN+rVV10": 1.78, "rev-vdW-DF2": 1.73, "optB88-vdW": 1.77}, {"member": "amorphous HfO₂ with 6.7 OH per nm²", "note": "C₅H₁₃O₃Si* + H* → C₅H₁₄O₃Si. A stretch of its way has no located saddle, and a higher one may lie there. In r²SCAN+rVV10 its products lie 1.08 eV above that top, which can matter more to its rate. In r²SCAN+rVV10 that rate is 10^1.1 s⁻¹. The layer is crowded, in that its weakest molecule gains 0.5 eV less than a lone one in r²SCAN+rVV10. Any one molecule's loss can relieve that, so a fast loss may only thin the layer.", "r²SCAN+rVV10": 1.24, "rev-vdW-DF2": 0.91, "optB88-vdW": 1.3, "HSE06-D3(BJ)": 1.19, "ωB97M-V": 1.36}, {"member": "amorphous SiO₂ with 4.1 OH per nm²", "note": "C₅H₁₃O₂Si* + H* → C₃H₈ + C₂H₆O₂Si*. A stretch of its way has no located saddle, and a higher one may lie there. In r²SCAN+rVV10 that rate is 10^-11.5 s⁻¹. The step C₅H₁₃O₂Si* + H* → C₃H₈ + C₂H₆O₂Si* uses up a cell's 2 remaining acidic H, so by itself it can take at most 2 of its 4 molecules, and only thins the layer. The step C₅H₁₃O₃Si* + H* → C₅H₁₄O₃Si uses up a cell's 2 remaining acidic H, so by itself it can take at most 2 of its 4 molecules, and only thins the layer. The layer is crowded, in that its weakest molecule gains 0.3 eV less than a lone one in r²SCAN+rVV10. Any one molecule's loss can relieve that, so a fast loss may only thin the layer.", "r²SCAN+rVV10": 2.55, "rev-vdW-DF2": 2.49, "optB88-vdW": 2.59, "HSE06-D3(BJ)": 2.61, "ωB97M-V": 2.73}, {"member": "amorphous Ta₂O₅ with 4.7 OH per nm²", "note": "C₅H₁₃O₃Si* + H* → C₅H₁₄O₃Si. A stretch of its way has no located saddle, and a higher one may lie there. In r²SCAN+rVV10 its products lie 0.97 eV above that top, which can matter more to its rate. In r²SCAN+rVV10 that rate is 10^-1.2 s⁻¹. The layer is crowded, in that its weakest molecule gains 0.3 eV less than a lone one in r²SCAN+rVV10. Any one molecule's loss can relieve that, so a fast loss may only thin the layer.", "r²SCAN+rVV10": 1.48, "rev-vdW-DF2": 1.44, "optB88-vdW": 1.63, "HSE06-D3(BJ)": 1.65, "ωB97M-V": 1.59}, {"member": "amorphous TiO₂ with 4.1 OH per nm²", "note": "C₅H₁₃O₂Si* + H* → C₃H₈ + C₂H₆O₂Si*. A stretch of its way has no located saddle, and a higher one may lie there. Another reaction is quicker, but mostly turns back (C₅H₁₃O₃Si* + H* → C₅H₁₄O₃Si). In r²SCAN+rVV10 that rate is 10^-4.0 s⁻¹. The layer is crowded, in that its weakest molecule gains 0.6 eV less than a lone one in r²SCAN+rVV10. Any one molecule's loss can relieve that, so a fast loss may only thin the layer.", "r²SCAN+rVV10": 1.77, "rev-vdW-DF2": 1.72, "optB88-vdW": 1.93, "HSE06-D3(BJ)": 1.91, "ωB97M-V": 2.07}, {"member": "amorphous WO₃ with 4.1 OH per nm² (a model of tungsten's native oxide)", "note": "C₅H₁₃O₃Si* + H* → C₅H₁₄O₃Si. In r²SCAN+rVV10 its products lie 0.54 eV above that top, which can matter more to its rate. In r²SCAN+rVV10 that rate is 10^-5.5 s⁻¹. D3's coefficients for W switch near these structures, by a step of about 0.13 eV for each such atom, so HSE06-D3(BJ)'s values are less sure. The layer is crowded, in that its weakest molecule gains 0.3 eV less than a lone one in r²SCAN+rVV10. Any one molecule's loss can relieve that, so a fast loss may only thin the layer.", "r²SCAN+rVV10": 1.92, "rev-vdW-DF2": 1.74, "optB88-vdW": 1.83, "HSE06-D3(BJ)": 1.82, "ωB97M-V": 2.06}, {"member": "bare C54-TiSi₂(001)", "note": "C₅H₁₃O₂Si* → C₃H₇* + C₂H₆O₂Si*. Bonds other than its own changed too, and the energies include that. No value is given, since a reaction is crossed far faster than any lasts, so that the rate would rest on what happens next. In C₅H₁₃O₂Si* → C₃H₇* + C₂H₆O₂Si* nothing was followed to the gas. Its products lie where the path ended, which may be far above their lowest places. So the molecule may decompose nearly as fast as it crosses that top. Its molecules also rest on the face by a fully bonded N, O or S. Scissions at that atom weren't searched, so the layer may go far sooner than this."}, {"member": "bare Mo(110)", "note": "C₅H₁₃O₂Si* → C₃H₇* + C₂H₆O₂Si*. A stretch of its way has no located saddle, and a higher one may lie there. No value is given, since a reaction is crossed far faster than any lasts, so that the rate would rest on what happens next. Its cell is the wider one. In C₅H₁₃O₂Si* → C₃H₇* + C₂H₆O₂Si* nothing was followed to the gas. Its products lie where the path ended, which may be far above their lowest places. So the molecule may decompose nearly as fast as it crosses that top. Its molecules also rest on the face by a fully bonded N, O or S. Scissions at that atom weren't searched, so the layer may go far sooner than this."}, {"member": "bare Pt(111)", "note": "C₆H₁₅O₃Si* → C₆H₁₄O₃Si + H*. In r²SCAN+rVV10 its products lie 1.23 eV above that top, which can matter more to its rate. In r²SCAN+rVV10 that rate is 10^2.7 s⁻¹. Its cell is the wider one. The layer is crowded, in that its weakest molecule gains 0.3 eV less than a lone one in r²SCAN+rVV10. Any one molecule's loss can relieve that, so a fast loss may only thin the layer.", "r²SCAN+rVV10": 1.07, "rev-vdW-DF2": 0.71, "optB88-vdW": 0.99}, {"member": "bare Ru(0001)", "note": "C₆H₁₅O₃Si* → C₆H₁₄O₃Si + H*. In r²SCAN+rVV10 its products lie 1.39 eV above that top, which can matter more to its rate. In r²SCAN+rVV10 that rate is 10^1.1 s⁻¹. Its cell is the wider one. The layer is crowded, in that its weakest molecule gains 0.7 eV less than a lone one in r²SCAN+rVV10. Any one molecule's loss can relieve that, so a fast loss may only thin the layer. Its molecules also rest on the face by a fully bonded N, O or S. Scissions at that atom weren't searched, so the layer may go far sooner than this.", "r²SCAN+rVV10": 1.24, "rev-vdW-DF2": 0.81, "optB88-vdW": 0.97}, {"member": "bare TiN(100)", "note": "C₅H₁₃O₂Si* → C₃H₇* + C₂H₆O₂Si*. Its top has no imaginary vibration among the atoms that were moved, so it's very flat, or needs more of the face to move. Its saddle is very loose, or another motion's. No value is given, since a reaction is crossed far faster than any lasts, so that the rate would rest on what happens next. Its cell is the wider one. In C₅H₁₃O₂Si* → C₃H₇* + C₂H₆O₂Si* nothing was followed to the gas. Its products lie where the path ended, which may be far above their lowest places. So the molecule may decompose nearly as fast as it crosses that top. Its molecules also rest on the face by a fully bonded N, O or S. Scissions at that atom weren't searched, so the layer may go far sooner than this."}, {"member": "bare W(110)", "note": "C₅H₁₃O₂Si* → C₃H₇* + C₂H₆O₂Si*. A stretch of its way has no located saddle, and a higher one may lie there. Its top has no imaginary vibration among the atoms that were moved, so it's very flat, or needs more of the face to move. No value is given, since a reaction is crossed far faster than any lasts, so that the rate would rest on what happens next. Its cell is the wider one. In C₅H₁₃O₂Si* → C₃H₇* + C₂H₆O₂Si* nothing was followed to the gas. Its products lie where the path ended, which may be far above their lowest places. So the molecule may decompose nearly as fast as it crosses that top. Its molecules also rest on the face by a fully bonded N, O or S. Scissions at that atom weren't searched, so the layer may go far sooner than this."}]}]}